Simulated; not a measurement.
{"formula": "Sr2Ni9Ga", "space_group": "Cmmm", "property": "Bader charges", "method": {"name": "r²SCAN, with Bader's analysis of the density", "program": "our DFT code", "known_error": "In our tests on over 100 crystals, our DFT code's and VASP's mean charges of an element differed by 0.01 e in the median, and by about 0.3 e at most, in perchlorates, where our DFT code's match a calculation with all the electrons."}, "notes": ["Sites are numbered by element in the order of the structure's list, and are given only where an element's atoms differ by 0.05 e or more.", "A Bader charge is not an oxidation state: in a salt it's usually smaller, and in an alloy it also counts how the atoms share the space.", "Our own script averages the atoms' charges, and gives any maximum of the density on a bond between two like atoms of a non-metal or metalloid to those atoms.", "Electrons between the atoms, as in an electride, count as an atom's unless the density has a maximum there.", "The remaining notes are on the crystal's structure and ground state.", "r²SCAN can give a metal moments that are too large, or that the real one lacks, and can choose the wrong order."], "values": {"mean_charges_e": {"Sr": 1.29, "Ni": -0.29, "Ga": 0.05}, "charges_of_unlike_sites_e": {"Ni1": -0.28, "Ni2": -0.29, "Ni3": -0.33, "Ni4": -0.28}, "mean_basin_volumes_Å3": {"Sr": 16.1, "Ni": 13.9, "Ga": 15.2}}, "structure": {"cell": {"a": 5.05, "b": 8.738, "c": 7.833}, "sites": [["Sr", "4k", 0, 0, 0.2394], ["Ni", "2b", 0.5, 0, 0], ["Ni", "4e", 0.25, 0.25, 0], ["Ni", "4f", 0.25, 0.25, 0.5], ["Ni", "8n", 0, 0.3301, 0.2483], ["Ga", "2c", 0.5, 0, 0.5]], "relaxed_in": "r²SCAN", "starting_structure": "a calculated one, made by putting other elements into a structure from the Materials Project or the Crystallography Open Database and relaxing it with the learned potential PET-OMat"}, "ground_state": {"method": "r²SCAN", "program": "our DFT code", "energy_above_hull_meV_per_atom": 51, "magnetic_order": "ferromagnetic"}, "run_times": {"this_property": ["Our DFT code, r²SCAN single point with Bader charges (12 atoms, 480 k-points, spin-polarised): 50 s on 16 vCPUs (AMD EPYC)."]}}